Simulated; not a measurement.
{"formula": "MgO", "crystal": "MgO", "space_group": "Fm-3m", "property": "how much a point defect lowers the lattice thermal conductivity", "of": {"defect": "B on Mg's site", "site": "4a (0, 0, 0)", "charge": 0, "unpaired_electrons": 1, "guest's_distance_from_that_site_in_r²SCAN_Å": 0.68, "masses_amu": {"B": 10.8, "Mg": 24.3}, "1e20_per_cm3_as_percent_of_the_atoms": 0.092}, "series": ["Defects on Mg's site in MgO, at a charge of 0, as scatterers of heat", "B on Mg's site in MgO, at each charge, as a scatterer of heat", "B on Mg's site in different crystals, at a charge of 0, as a scatterer of heat"], "method": {"programs": "VASP 6.6.1 for the forces, phono3py 4.13 for three-phonon scattering and the Boltzmann equation, FourPhonon 1.3 for four-phonon scattering, and our own scripts for the sum over the three lowest branches, isotope scattering (by Tamura's formula), relaxations, force constants and T-matrix", "steps": ["The defect's spin and starting structure were taken from a separate search of ours in VASP, among several structures. By that search's energies in r²SCAN, set against HSE06's band edges, this is its stable charge for Fermi levels from 5.52 to 6.27 eV above the valence-band top, in a gap of 6.54 eV.", "It was relaxed in r²SCAN in supercells of 64 and 216 sites, and from r²SCAN's structure in HSE06 and in PBEsol in 64, each at that method's own lattice constants, with its spin held. Since one k-point can distort a defect in the small supercell, r²SCAN relaxed it there with 4 symmetric ones, and the force that one alone then leaves was taken out of the other two methods' relaxations. Its distances and stretching constants are given for the large supercell in r²SCAN, and for the small one in the other two. ", "In each of those, force constants were calculated for the guest and its first neighbours, and for any far-moved or spin-bearing atoms and their neighbours, by moves of ±0.02 Å, with symmetry used for equivalent atoms. In r²SCAN's small supercell that was done for the nearest 20 atoms, out to about the second neighbours, and every method takes the outer ones' part from there. HSE06 and PBEsol take the change from the small supercell to the large one from r²SCAN. Further out, to about 8 Å, the change in the force constants comes from the defect's strain and the pure crystal's third-order constants.", "Each phonon's rate of scattering is the T-matrix's, which holds to all orders for one defect in an endless crystal (after Mingo and others, 2010). It's averaged over the defect's orientations, multiplied by the concentration, and added to the phonon's other rates. A rate that is given for a frequency is a weighted mean over the phonons within about 12% of it, each scaled to it as the fourth power (or within about 20% and as the square, for the pure crystal's). So near a sharp resonance it can be far from the rate at that very frequency. Mass and bonds interfere, so their separate parts don't add up to the whole. A resonance here is a frequency at which one scattering channel's phase shift rises through an odd multiple of π/2, where that channel scatters as strongly as it can. It may be sharp or very broad, and is counted only if the shift goes on by at least 0.1π before it falls back. The shifts are found with the crystal's spectrum smoothed over about 0.2% of its highest frequency, so a resonance that needs a sharper feature of that spectrum, such as a flat band's edge, isn't counted. In 200 tests on coarser grids of frequencies and wavevectors, 96% gave the same result within 3%. In the others the lowest resonance moved by up to 60%, or was found on only one grid.", "The pure crystal was relaxed in each method, at 0 K and with no thermal expansion. HSE06's was relaxed in r²SCAN with the hybrid's change in the forces and stress added, as found in a supercell of 64 atoms.", "Its harmonic force constants come from moving each atom by ±0.02 Å, in r²SCAN in a supercell of 216 atoms. HSE06's and PBEsol's are those, plus the method's own difference from r²SCAN in 64 atoms. Each supercell has one k-point, away from Γ, and a cutoff of 420 eV. The dipoles' long-range part has VASP's Born charges in PBEsol, and the electronic permittivity in r²SCAN from our DFT code. It's multiplied by 1.01 in HSE06 and 0.92 in PBEsol, as fitted to their distant force constants.", "Its third- and fourth-order constants were fitted to the forces in small, randomly shaken supercells, in r²SCAN and in PBEsol. HSE06 has no fit of its own. It takes r²SCAN's, with the third order multiplied by 0.98, the ratio of the two methods' cubic forces in one shaken supercell.", "The conductivity is the lattice's alone, with three-phonon, four-phonon and natural isotope scattering, and is a mean over directions unless one is named. Relaxation times were summed over a mesh of 29,791 wavevectors, except in the three lowest branches, which our own script summed over 6,000 distinct ones that crowd towards Γ. There the three- and four-phonon rates are interpolated, with the three-phonon ones near Γ calculated on meshes two and four times as fine. For longer waves than were calculated, both are taken to fall as the square of the frequency. What the full solution of the Boltzmann equation adds to the relaxation times' result was taken from a mesh of 9,261 wavevectors, and the tunnelling between branches was added."], "known_error": "This method missed our pass mark against measurements at 300 K. For 11 impurities that give few free carriers, r²SCAN's added thermal resistivity is typically off by a factor of 1.6, either way, where the mark was 1.5. The worst three are off by 2.5 to 3, and the conductivity itself typically by 22%. Of 21 pairs of their samples that differ clearly, 15 are in the right order. A twelfth impurity gave no result. No oxide is in that check. The change in the force constants is cut off beyond the nearest atoms, in every method alike. Against r²SCAN's own forces for a frozen sound wave, on ten dopants, that put the bonds' part of the scattering off by about 10% in the middle of the acoustic band, and by a typical factor of 1.5 (2.7 at worst) at the lowest frequencies tested, either way. Against published calculations of 12 defects, r²SCAN's added resistivity is within 40% for nine. For three shallow dopants it's about two to four times smaller than theirs, which we haven't explained."}, "results": {"r²SCAN": {"mean_conductivity_at_300_K_W_per_m_K": {"pure": 50.4, "1e17 per cm³": 50.3, "1e18 per cm³": 50.1, "1e19 per cm³": 48.3, "1e20 per cm³": 37.1, "1e21 per cm³": 18.5}, "defects_per_cm3_that_lower_it_by": {"a tenth": 2.7e+19, "half": 4e+20}, "with_1e20_defects_per_cm3": {"fall_at_300_K_percent": 26, "added_thermal_resistivity_at_300_K_m_K_per_kW": 7.1, "conductivity_at_300_K_with_part_of_the_scattering_W_per_m_K": {"the change of mass alone": 48.0, "the change of the bonds alone": 36.3}, "other_conductivities_W_per_m_K": {"at 200 K": {"pure": 81.8, "with_defects": 54.3}, "at 400 K": {"pure": 36.0, "with_defects": 28.6}, "at 600 K": {"pure": 22.3, "with_defects": 19.2}, "with boundaries that limit free paths to 20 nm, at 300 K": {"pure": 19.7, "with_defects": 15.7}, "with boundaries that limit free paths to 100 nm, at 300 K": {"pure": 32.9, "with_defects": 23.9}, "with boundaries that limit free paths to 1000 nm, at 300 K": {"pure": 44.2, "with_defects": 31.7}}, "below_which_half_of_the_heat_is_carried_by_relaxation_times_at_300_K": {"frequency_THz": {"pure": 6.9}, "free_path_nm": {"pure": 33}}, "mean_scattering_rates_of_phonons_at_300_K_per_ns": {"2 THz": {"by_the_defects": 0.51, "by_their_mass_alone": 0.026, "by_their_bonds_alone": 0.5, "in_the_pure_crystal": 55}, "3 THz": {"by_the_defects": 2.7, "by_their_mass_alone": 0.13, "by_their_bonds_alone": 2.8, "in_the_pure_crystal": 140}, "4 THz": {"by_the_defects": 9.3, "by_their_mass_alone": 0.43, "by_their_bonds_alone": 11, "in_the_pure_crystal": 300}, "6 THz": {"by_the_defects": 100, "by_their_mass_alone": 2.2, "by_their_bonds_alone": 160, "in_the_pure_crystal": 330}, "8 THz": {"by_the_defects": 150, "by_their_mass_alone": 8.9, "by_their_bonds_alone": 150, "in_the_pure_crystal": 370}, "12 THz": {"by_the_defects": 190, "by_their_mass_alone": 15, "by_their_bonds_alone": 190, "in_the_pure_crystal": 540}}}, "lowest_resonance": {"frequency_THz": 6.8}, "the_guest's_neighbours": [{"to": "3 O", "distance_Å": 1.55, "stretching_constant_eV_per_Å2": 6.2}, {"to": "3 O", "distance_Å": 2.73, "stretching_constant_eV_per_Å2": 0.1}], "Mg's_neighbours_in_the_pure_crystal": [{"to": "6 O", "distance_Å": 2.1, "stretching_constant_eV_per_Å2": 1.4}], "principal_stiffnesses_against_moving_that_atom_alone_eV_per_Å2": {"B": [17.2, 17.2, 19.0], "Mg in the pure crystal": [12.3, 12.3, 12.3]}}, "HSE06": {"mean_conductivity_at_300_K_W_per_m_K": {"pure": 51.2, "1e17 per cm³": 51.2, "1e18 per cm³": 51.0, "1e19 per cm³": 49.0, "1e20 per cm³": 37.4, "1e21 per cm³": 18.3}, "defects_per_cm3_that_lower_it_by": {"a tenth": 2.6e+19, "half": 3.8e+20}, "with_1e20_defects_per_cm3": {"fall_at_300_K_percent": 27, "added_thermal_resistivity_at_300_K_m_K_per_kW": 7.2, "conductivity_at_300_K_with_part_of_the_scattering_W_per_m_K": {"the change of mass alone": 48.8, "the change of the bonds alone": 36.6}, "other_conductivities_W_per_m_K": {"at 200 K": {"pure": 83.3, "with_defects": 54.5}, "at 400 K": {"pure": 36.7, "with_defects": 28.9}, "at 600 K": {"pure": 22.6, "with_defects": 19.4}, "with boundaries that limit free paths to 20 nm, at 300 K": {"pure": 19.8, "with_defects": 15.7}, "with boundaries that limit free paths to 100 nm, at 300 K": {"pure": 33.2, "with_defects": 23.9}, "with boundaries that limit free paths to 1000 nm, at 300 K": {"pure": 44.8, "with_defects": 31.7}}, "below_which_half_of_the_heat_is_carried_by_relaxation_times_at_300_K": {"frequency_THz": {"pure": 6.8}, "free_path_nm": {"pure": 34}}, "mean_scattering_rates_of_phonons_at_300_K_per_ns": {"2 THz": {"by_the_defects": 0.65, "by_their_mass_alone": 0.027, "by_their_bonds_alone": 0.65, "in_the_pure_crystal": 53}, "3 THz": {"by_the_defects": 3.4, "by_their_mass_alone": 0.14, "by_their_bonds_alone": 3.5, "in_the_pure_crystal": 130}, "4 THz": {"by_the_defects": 12, "by_their_mass_alone": 0.43, "by_their_bonds_alone": 14, "in_the_pure_crystal": 290}, "6 THz": {"by_the_defects": 130, "by_their_mass_alone": 2.2, "by_their_bonds_alone": 180, "in_the_pure_crystal": 330}, "8 THz": {"by_the_defects": 150, "by_their_mass_alone": 9.2, "by_their_bonds_alone": 150, "in_the_pure_crystal": 370}, "12 THz": {"by_the_defects": 190, "by_their_mass_alone": 15, "by_their_bonds_alone": 190, "in_the_pure_crystal": 540}}}, "lowest_resonance": {"frequency_THz": 6.6}, "the_guest's_neighbours": [{"to": "3 O", "distance_Å": 1.54, "stretching_constant_eV_per_Å2": 7.1}, {"to": "3 O", "distance_Å": 2.74, "stretching_constant_eV_per_Å2": -0.1}], "Mg's_neighbours_in_the_pure_crystal": [{"to": "6 O", "distance_Å": 2.1, "stretching_constant_eV_per_Å2": 1.3}], "principal_stiffnesses_against_moving_that_atom_alone_eV_per_Å2": {"B": [18.9, 18.9, 19.5], "Mg in the pure crystal": [12.3, 12.3, 12.3]}}, "PBEsol": {"mean_conductivity_at_300_K_W_per_m_K": {"pure": 50.5, "1e17 per cm³": 50.5, "1e18 per cm³": 50.3, "1e19 per cm³": 48.2, "1e20 per cm³": 36.2, "1e21 per cm³": 17.3}, "defects_per_cm3_that_lower_it_by": {"a tenth": 2.4e+19, "half": 3.5e+20}, "with_1e20_defects_per_cm3": {"fall_at_300_K_percent": 28, "added_thermal_resistivity_at_300_K_m_K_per_kW": 7.8, "conductivity_at_300_K_with_part_of_the_scattering_W_per_m_K": {"the change of mass alone": 48.0, "the change of the bonds alone": 35.5}, "other_conductivities_W_per_m_K": {"at 200 K": {"pure": 81.1, "with_defects": 51.9}, "at 400 K": {"pure": 36.2, "with_defects": 28.1}, "at 600 K": {"pure": 22.3, "with_defects": 19.0}, "with boundaries that limit free paths to 20 nm, at 300 K": {"pure": 20.0, "with_defects": 15.7}, "with boundaries that limit free paths to 100 nm, at 300 K": {"pure": 33.5, "with_defects": 23.8}, "with boundaries that limit free paths to 1000 nm, at 300 K": {"pure": 44.8, "with_defects": 31.2}}, "below_which_half_of_the_heat_is_carried_by_relaxation_times_at_300_K": {"frequency_THz": {"pure": 6.9}, "free_path_nm": {"pure": 30}}, "mean_scattering_rates_of_phonons_at_300_K_per_ns": {"2 THz": {"by_the_defects": 0.72, "by_their_mass_alone": 0.029, "by_their_bonds_alone": 0.72, "in_the_pure_crystal": 55}, "3 THz": {"by_the_defects": 3.7, "by_their_mass_alone": 0.15, "by_their_bonds_alone": 3.9, "in_the_pure_crystal": 150}, "4 THz": {"by_the_defects": 13, "by_their_mass_alone": 0.47, "by_their_bonds_alone": 15, "in_the_pure_crystal": 290}, "6 THz": {"by_the_defects": 140, "by_their_mass_alone": 2.4, "by_their_bonds_alone": 190, "in_the_pure_crystal": 310}, "8 THz": {"by_the_defects": 140, "by_their_mass_alone": 11, "by_their_bonds_alone": 150, "in_the_pure_crystal": 350}, "12 THz": {"by_the_defects": 200, "by_their_mass_alone": 14, "by_their_bonds_alone": 200, "in_the_pure_crystal": 550}}}, "lowest_resonance": {"frequency_THz": 6.4}, "the_guest's_neighbours": [{"to": "3 O", "distance_Å": 1.54, "stretching_constant_eV_per_Å2": 6.7}, {"to": "3 O", "distance_Å": 2.73, "stretching_constant_eV_per_Å2": 0.0}], "Mg's_neighbours_in_the_pure_crystal": [{"to": "6 O", "distance_Å": 2.1, "stretching_constant_eV_per_Å2": 1.3}], "principal_stiffnesses_against_moving_that_atom_alone_eV_per_Å2": {"B": [16.3, 18.0, 18.0], "Mg in the pure crystal": [11.8, 11.8, 11.8]}}}, "agreement": "At 300 K, 1e20 of these defects per cm³ lower the mean conductivity by 26% in r²SCAN, 27% in HSE06 and 28% in PBEsol. So the methods agree closely on the added resistivity, whose largest value is 1.10 times the smallest. Beside that of the Mg that it replaces, the guest's mean stiffness is 44% higher in r²SCAN, 56% higher in HSE06 and 48% higher in PBEsol. In every method the change of the bonds alone scatters more than that of mass. The lowest resonance is at 6.8 THz in r²SCAN, 6.6 THz in HSE06 and 6.4 THz in PBEsol.", "structure": {"host": {"cell_in_Å": {"r²SCAN": {"a": 4.193}, "HSE06": {"a": 4.197}, "PBEsol": {"a": 4.208}}, "sites_in_r²SCAN": [["Mg", "4a", 0.0, 0.0, 0.0], ["O", "4b", 0.5, 0.5, 0.5]], "starting_structure": "a measured one from the Crystallography Open Database"}, "the_guest's_place_in_r²SCAN_as_fractions_of_the_cell": [0.906, 0.093, 0.094], "nearby_atoms_in_r²SCAN_in_Å_from_the_guest_with_x_along_a_and_y_in_the_plane_of_a_and_b": [["B", 0.0, 0.0, 0.0], ["O", 0.29, -0.29, 1.49], ["O", 0.29, 1.49, -0.29], ["O", -1.5, -0.29, -0.29], ["Mg", -1.77, 1.77, -0.38], ["Mg", -1.77, -0.38, 1.77], ["Mg", 0.38, 1.77, 1.77], ["O", 2.68, -0.4, -0.4], ["O", 0.4, -2.68, -0.4], ["O", 0.4, -0.4, -2.68], ["O", -1.73, 1.73, 1.73], ["Mg", 2.51, 1.62, -0.39], ["Mg", -1.62, -2.51, -0.39], ["Mg", -1.62, -0.39, -2.5], ["Mg", 0.39, 1.62, -2.51], ["Mg", 2.51, -0.39, 1.62], ["Mg", 0.39, -2.51, 1.62]]}, "notes": {"on all the methods": ["These values are for this defect alone, spread at random, with no clusters or precipitates. The higher concentrations may be far more than the crystal can dissolve.", "Scattering by the defect's spin, or by its hopping between equivalent distortions, is left out.", "In r²SCAN the guest has moved 0.7 Å off the site of the Mg that it replaces, so it isn't a plain substitution.", "Spin–orbit coupling is left out.", "In r²SCAN, the added resistivity at 1e20 per cm³ changes by 0.81% without the finest mesh of wavevectors, by relaxation times, and by 7.8% if the second neighbours' own force constants come from the strain alone.", "The pure crystal's own force constants and scattering rates were calculated once beforehand, in 138 core-hours, which the runs below leave out."]}, "run_times": ["r²SCAN relaxation in VASP, 3 runs (64 to 216 atoms): 803 to 1,810 s each on 32 vCPUs (AMD EPYC).", "r²SCAN relaxation in VASP (64 atoms): 78 s on 16 vCPUs (Intel Xeon).", "r²SCAN force constants in VASP (64 atoms): 1,485 s on 16 vCPUs (AMD EPYC).", "the change in the force constants, and the supercell's stability, 4 runs: 1 to 2 s each on 4 vCPUs (AMD EPYC).", "r²SCAN force constants in VASP, 3 runs (216 atoms): 1,653 to 2,581 s each on 32 vCPUs (Intel Xeon).", "the T-matrix, and the Boltzmann equation in phono3py, 3 runs: 291 to 417 s each on 16 vCPUs (AMD EPYC, Intel Xeon).", "the scattering's phase shifts, for any resonances, 3 runs: 56 to 70 s each on 16 vCPUs (AMD EPYC, Intel Xeon).", "HSE06 relaxation in VASP (64 atoms): 486 s on 16 vCPUs (AMD EPYC).", "HSE06 single point, with the orbitals' phases, in VASP (64 atoms): 176 s on 16 vCPUs (Intel Xeon).", "HSE06 force constants in VASP (64 atoms): 2,426 s on 16 vCPUs (AMD EPYC).", "PBEsol relaxation in VASP (64 atoms): 92 s on 16 vCPUs (Intel Xeon).", "PBEsol force constants in VASP (64 atoms): 505 s on 16 vCPUs (AMD EPYC)."]}